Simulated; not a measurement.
{"formula": "ZrIrSn", "space_group": "P-62c", "property": "relaxed structure and ground state", "method": {"name": "revPBE", "program": "dft", "in_general": "The crystal is relaxed with density functional theory in a plane-wave PAW code, using revPBE, a GGA functional, with spin. DFT starts from a learned potential's guess (PET-MAD or PET-OMat) where that lies near the starting structure, and from the starting structure too where the guess goes far. A few collinear magnetic orders are tried wherever a moment survives, and the relaxation keeps the starting symmetry unless such an order lowers it. All this is at 0 K, for perfectly ordered crystals, without zero-point energy, spin–orbit coupling, a Hubbard U or long-range dispersion forces."}, "values": {"volume_Å3_per_atom": 19.71, "density_g_per_cm3": 11.29, "formation_energy_eV_per_atom": -0.723, "band_gap_eV": 0.0, "magnetic_order": "none"}, "structure": {"cell": {"a": 7.421, "c": 7.44}, "sites": [["Zr", "6h", 0.0186, 0.4042, 0.25], ["Ir", "2b", 0, 0, 0.25], ["Ir", "4f", "1/3", "2/3", 0.5392], ["Sn", "6g", 0.7293, 0, 0]], "relaxed_in": "revPBE", "starting_structure": "a calculated one from the Materials Project", "before_relaxation": {"space_group": "P-62c", "cell": {"a": 7.352, "c": 7.406}, "sites": [["Zr", "6h", 0.0189, 0.4045, 0.25], ["Ir", "2b", 0, 0, 0.25], ["Ir", "4f", "1/3", "2/3", 0.5385], ["Sn", "6g", 0.7296, 0, 0]]}}, "notes_on_the_results": {"notes": ["Relaxed ZrIrSn: space group P-62c, 18 atoms in the primitive cell, 19.71 Å³ per atom, 11.29 g/cm³", "Neighbours: Zr has 5 Ir (2 at 2.86, 1 at 2.93 and 2 at 3.05 Å), 6 Sn (2 at 3.10, 2 at 3.13 and 2 at 3.26 Å) and 4 Zr (2 at 3.73 and 2 at 3.75 Å). Ir1 has 6 Sn at 2.74 Å and 3 Zr at 2.93 Å. Ir2 has 3 Sn at 2.75 Å, 6 Zr (3 at 2.86 and 3 at 3.05 Å) and 1 Ir at 3.14 Å. Sn has 4 Ir (2 at 2.74 and 2 at 2.75 Å) and 6 Zr (2 at 3.10, 2 at 3.13 and 2 at 3.26 Å). The shortest Sn–Sn distance is 3.48 Å.", "Formation energy: −0.723 eV per atom, from hcp Zr (space group P6_3/mmc), fcc Ir (space group Fm-3m) and grey Sn (space group Fd-3m).", "Magnetism: no moments. No lower state came from starting with parallel spins.", "Band gap (revPBE): none, so it is a metal. The density of states at the Fermi level, averaged over about 0.1 eV, is 0.46 per eV per atom."]}, "run_times": {"this_calculation": ["The learned potential PET-MAD, first guess at the structure, which DFT may not use (18 atoms): 11 s on 4 vCPUs (AMD EPYC).", "revPBE single point, 5 runs (18 atoms): from 15 s (5×5×5 k-mesh, light settings) to 38 s (7×7×7 k-mesh) on 4 vCPUs (AMD EPYC), summing to 2.1 min.", "revPBE relaxation (18 atoms, 5×5×5 k-mesh, 7 steps): 25 s on 16 vCPUs (Intel Xeon).", "revPBE single point with band energies (18 atoms, 162 k-points, bands at 80 k-points): 36 s on 16 vCPUs (Intel Xeon).", "Together these used 25 vCPU-minutes."]}}